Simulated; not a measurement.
{"formula": "Na3LiTi2F12", "space_group": "P-42_1c", "property": "refractive index and optical absorption", "method": {"name": "r²SCAN by independent particles, moved to HSE06's gap, without excitons, local fields, phonons or spin–orbit coupling", "program": "dft", "known_error": "In our tests on 54 crystals with direct gaps over 1.2 eV, it missed the refractive index measured below the gap by 3% on average, while Abbe numbers were about a quarter too high, and absorption near the edge was often only half the measured."}, "notes": ["The onsets share the error of HSE06's gap. We have no test on such crystals, and in our tests on other compounds of early transition metals HSE06 was usually wider than the measured gap, mostly an edge of absorption, by 0.4 to 1.0 eV.", "Coordinates of k are in the reciprocal axes of the conventional cell.", "The remaining notes are on the crystal's structure and ground state.", "The gap of a halide in r²SCAN is typically 25 to 35% too narrow, by our tests."], "structure": {"cell": {"a": 5.102, "c": 17.914}, "sites": [["Na", "2a", 0, 0, 0], ["Na", "4d", 0, 0.5, 0.1898], ["Li", "2b", 0, 0, 0.5], ["Ti", "4d", 0, 0.5, 0.375], ["F", "8e", 0.1489, 0.2956, 0.3004], ["F", "8e", 0.1538, 0.2816, 0.4493], ["F", "8e", 0.2106, 0.7956, 0.8847]], "relaxed_in": "r²SCAN", "starting_structure": "a calculated one from the Materials Project"}, "values": {"refractive_index_at_long_wavelengths": 1.47, "electronic_permittivity": 2.17, "refractive_index_at_589_nm": 1.49, "birefringence_at_long_wavelengths": 0.002, "birefringence_at_589_nm": 0.002, "abbe_number": 52, "onset_of_direct_absorption_at_1_per_μm_eV": 7.26, "onset_above_band_gap_eV": 0.04, "onset_of_direct_absorption_at_10_per_μm_eV": 7.34, "direct_absorption_at_589_nm_per_μm": 0, "efficiency_of_an_ideal_solar_cell_0.5_μm_thick_by_direct_absorption_percent": 0.0}, "ground_state": {"method": "r²SCAN", "program": "dft", "energy_above_hull_meV_per_atom": 0, "magnetic_order": "none"}, "notes_on_the_results": {"notes": ["Every transition is moved up by 1.69 eV, which makes the least direct gap 7.24 eV, as in HSE06. The band gap in HSE06 is 7.22 eV, and without phonons nothing is absorbed between the two.", "The transition across r²SCAN's least direct gap, at a point near k = (0.18, 0, 0), is weak: its Kane energy 2|p|²/m is 0.01 eV, as a mean over polarisations (0.02 across c and 0.00 along c). The first transition at that point whose mean Kane energy is 1 eV or more lies 0.51 eV higher.", "The polarisations' onsets lie close together: their spread, from where one reaches 1 per μm to where all do, is 0.03 eV.", "Up to 14 eV, the mean ε₂, smoothed by 0.1 eV, has peaks of 5.5 at 7.9 eV, 1.1 at 8.8 eV, 4.3 at 10.5 eV and 3.9 at 11.4 eV."]}, "run_times": {"this_property": ["HSE06 single point with band energies (36 atoms, 16 k-points, bands at 5 k-points): 96 s on 16 vCPUs (Intel Xeon).", "r²SCAN single point with independent-particle optics (36 atoms, 32 k-points, 16-point k-mesh for the optics, 267 bands, k·p interpolation between the k-points): 2.2 min on 4 vCPUs (Intel Xeon).", "r²SCAN single point with independent-particle optics (36 atoms, 32 k-points, 1 k-point for the optics, 91 empty bands): 80 s on 4 vCPUs (Intel Xeon).", "Together these used 40 vCPU-minutes."]}}